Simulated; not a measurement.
{"formula": "Bi3SbTe6", "space_group": "P2_1/m", "property": "relaxed structure and formation energy", "method": {"name": "r²SCAN+rVV10", "program": "dft", "known_error": "On layered crystals in our tests, it missed measured formation enthalpies by 0.08 eV per atom and volumes by 1.9% on average. Its competing phases and elements may have used one too. Put on one zero, their energies agreed within 0.13 meV per atom in nine of ten, but about one magnetic run in fifty ended in another state."}, "notes": ["A learned potential took the relaxation's first steps, and DFT finished it. No distortion of lower symmetry was looked for, except any that an order of spins or orbitals brings, so the crystal may be unstable against one.", "The values with spin–orbit coupling rest on a further run, with no atom moved. All the others leave it out. In our tests on four compounds of Pb, formation energies lay 0.12 eV per atom below measured enthalpies on average without the coupling, and 0.03 below with it.", "The hull is built from a list of measured and predicted phases of these elements, in the same method. Most of those were relaxed by a learned potential and then loosely by DFT, which in a few left the potential's cell as it was.", "Without spin–orbit coupling, which lowers free atoms of Tl, Pb, Bi and Po, the cohesive energy is too high.", "A label such as Bi1 counts that element's sites, in the structure's order.", "The formation energy is relative to rhombohedral Bi, rhombohedral Sb and trigonal Te.", "Our list of phases has no other structure of this formula, so none was compared.", "Its band edges weren't searched for again with spin–orbit coupling, so its gap with that may be too wide. Its two gaps alone don't show whether spin–orbit coupling has inverted the bands.", "Without spin–orbit coupling, the gap in r²SCAN+rVV10 of a compound of Pb, Bi or Po can be far wider than the real one, as it is in PbTe and Bi₂Te₃.", "With spin–orbit coupling a gap in r²SCAN+rVV10 is usually too narrow, unless the bands are inverted, so it needn't be nearer the real one than the gap without."], "values": {"formation_energy_eV_per_atom": -0.191, "energy_above_hull_meV_per_atom": 43, "cohesive_energy_eV_per_atom": 2.74, "band_gap_eV": 0.75, "gap_is_direct": false, "least_direct_gap_eV": 0.81, "density_g_per_cm3": 7.07, "volume_Å3_per_atom": 35.59, "magnetic_order": "none", "formation_energy_with_spin_orbit_eV_per_atom": -0.131, "band_gap_with_spin_orbit_eV": 0.4, "least_direct_gap_with_spin_orbit_eV": 0.4, "dimensions_of_bonding": 2, "is_polar": false, "nearest_neighbours_Å": {"Sb–Te": 2.84, "Bi–Te": 2.93}, "neighbours": {"Bi1": "6 Te (3 at 2.93 to 2.98 and 3 at 3.48 to 3.65 Å) [1 more Te at 3.83 Å]", "Bi2 and Bi3": "6 Te at 3.01 to 3.31 Å [BiTe₆ octahedron, angles 86 to 94°]", "Sb": "5 Te (1 at 2.84, 2 at 2.95 and 2 at 3.35 Å) [1 more Te at 3.84 Å]", "Te1": "2 Sb at 2.95 Å (95° apart) and 2 Bi at 3.48 Å", "Te2": "3 Bi (1 at 2.93 and 2 at 3.15 Å)", "Te3": "3 Bi (1 at 3.01 and 2 at 3.18 Å) and 2 Sb at 3.35 Å", "Te4": "4 Bi (1 at 3.10, 2 at 3.13 and 1 at 3.31 Å)", "Te5": "1 Sb at 2.84 Å and 3 Bi (2 at 3.10 and 1 at 3.65 Å)", "Te6": "3 Bi (2 at 2.98 and 1 at 3.16 Å)"}, "lowest_mixture_of_other_formulas": [{"formula": "Bi2Te3", "space_group": "R-3m", "share_of_atoms": 0.667, "formation_energy_eV_per_atom": -0.268, "structure_is_from": "the Materials Project"}, {"formula": "BiSb3Te6", "space_group": "Cm", "share_of_atoms": 0.333, "formation_energy_eV_per_atom": -0.167, "structure_is_from": "the Materials Project"}], "energy_above_that_mixture_meV_per_atom": 43}, "structure": {"cell": {"a": 13.019, "b": 4.34, "c": 13.323, "beta": 109.01}, "sites": [["Bi", "2e", 0.0502, 0.25, 0.3321], ["Bi", "2e", 0.424, 0.25, 0.8574], ["Bi", "2e", 0.6513, 0.25, 0.5651], ["Sb", "2e", 0.816, 0.25, 0.0295], ["Te", "2e", 0.0264, 0.25, 0.8834], ["Te", "2e", 0.2411, 0.25, 0.2613], ["Te", "2e", 0.388, 0.25, 0.0692], ["Te", "2e", 0.4337, 0.25, 0.6124], ["Te", "2e", 0.7548, 0.25, 0.2152], ["Te", "2e", 0.8688, 0.25, 0.5078]], "relaxed_in": "r²SCAN+rVV10", "before_relaxation": {"source": "a calculated one from the Alexandria database", "space_group": "P2_1/m", "cell": {"a": 13.061, "b": 4.401, "c": 13.547, "beta": 108.59}, "sites": [["Bi", "2e", 0.0496, 0.25, 0.3314], ["Bi", "2e", 0.4259, 0.25, 0.8567], ["Bi", "2e", 0.6514, 0.25, 0.5641], ["Sb", "2e", 0.8173, 0.25, 0.0338], ["Te", "2e", 0.0243, 0.25, 0.8811], ["Te", "2e", 0.2439, 0.25, 0.2643], ["Te", "2e", 0.385, 0.25, 0.065], ["Te", "2e", 0.4316, 0.25, 0.6103], ["Te", "2e", 0.7526, 0.25, 0.2169], ["Te", "2e", 0.8711, 0.25, 0.51]]}}, "notes_on_the_results": {"notes": ["Through its 6 Te, Bi1 shares a face with 1 Sb, edges with 4 Bi, and corners with 2 Bi (Bi–Te–Bi 136°) and 2 Sb. Through its 6 Te, Bi2 shares edges with 4 Bi and 3 Sb, and corners with 5 Bi (Bi–Te–Bi 122 to 136°) and 2 Sb. Through its 6 Te, Bi3 shares edges with 6 Bi, and corners with 3 Bi (Bi–Te–Bi 122 to 129°). Through its 5 Te, Sb shares a face with 1 Bi, edges with 3 Bi and 2 Sb, and corners with 4 Bi.", "The strongest bonds, judged by their lengths, form layers, and the shortest contact between those is Bi–Te at 3.48 Å.", "No moments survive from a start with parallel spins.", "The band gap is indirect, from a point near k = (0.49, 0.15, −0.39) to a point near k = (0, 0, 0.17). The least direct gap lies at a point near k = (0.12, 0, 0.09). Here k is in the reciprocal axes of the conventional cell."]}, "run_times": {"relaxation_and_ground_state": ["The learned potential PET-MAD, first guess at the structure, which DFT may not use (20 atoms): 13 s on 4 vCPUs (Intel Xeon).", "r²SCAN+rVV10 single point, 2 runs (20 atoms): 21 s (18 k-points) and 1.7 min (16 k-points, spin-polarised) on 4 vCPUs.", "r²SCAN+rVV10 relaxation (20 atoms, 36 k-points, 9 steps): 5 s on one H100 GPU.", "r²SCAN+rVV10 relaxation (20 atoms, 56 k-points, 4 steps): 26 s on 16 vCPUs (Intel Xeon).", "r²SCAN+rVV10 single point with band energies (20 atoms, 36 k-points, bands at 72 k-points): 57 s on 16 vCPUs (Intel Xeon).", "r²SCAN+rVV10 single point with band energies, 3 runs (20 atoms, 36 k-points): from 39 s (bands at 37 k-points) to 47 s (bands at 42 k-points) on 4 vCPUs, summing to 2.2 min.", "r²SCAN+rVV10+SOC single point with band energies (20 atoms, 18 k-points, bands at 16 k-points): 86 s on 16 vCPUs (Intel Xeon).", "Together these used 63 vCPU-minutes and 5 s of an H100."]}}